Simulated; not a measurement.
{"formula": "ThNiSn", "space_group": "F-43m", "property": "Mössbauer parameters", "of": {"nucleus": "119Sn"}, "method": {"name": "r²SCAN", "program": "dft", "known_error": "In our tests its isomer shifts missed 27 measured ones by 0.12 mm/s on average, and its splittings were typically a quarter off, and too large for tin(II)."}, "notes": ["The parameters are for atoms at rest. Velocities are for the γ ray of 23.87 keV.", "The isomer shift is against CaSnO₃ or SnO₂, from the density at the nucleus by a straight line that is fitted to the measured shifts of 27 sites. How well it ranks similar crystals hasn't been tested.", "The values leave out spin–orbit coupling.", "The remaining notes are on the crystal's structure and ground state.", "The ground state's two gaps alone don't show whether spin–orbit coupling has inverted the bands.", "In an intermetallic compound, boride, carbide or silicide of a transition metal, the gap in r²SCAN can be too wide as well as too narrow.", "With spin–orbit coupling a gap in r²SCAN is usually too narrow, unless the bands are inverted, so it needn't be nearer the real one than the gap without."], "caution": "The crystal's structure or ground state is in some doubt; see the notes after the results.", "values": {"sites": {"Sn": {"isomer_shift_mm_per_s": 1.77, "quadrupole_splitting_mm_per_s": 0}}}, "structure": {"cell": {"a": 6.561}, "sites": [["Th", "4a", 0, 0, 0], ["Ni", "4c", 0.25, 0.25, 0.25], ["Sn", "4b", 0.5, 0.5, 0.5]], "relaxed_in": "r²SCAN", "starting_structure": "a measured one from the Crystallography Open Database"}, "ground_state": {"method": "r²SCAN", "program": "dft", "energy_above_hull_meV_per_atom": 0, "magnetic_order": "none"}, "notes_on_the_results": {"notes": ["By Löwdin's projections, Sn's valence shell holds 1.35 s and 3.06 p electrons. These counts move charge from anions to cations, so they compare only between sites with like neighbours, and to about 0.03 electron. In a few test crystals an s electron was worth about +3.6 mm/s of shift, and a p electron −0.4.", "The remaining notes are on the crystal's structure and ground state.", "Learned potentials relaxed some other structures of this formula and put them higher, and DFT didn't calculate them, so one may still be lower."]}, "run_times": {"this_property": ["r²SCAN single point with electric field gradients (3 atoms, 8×8×8 k-mesh): 5 s on 4 vCPUs (AMD EPYC).", "r²SCAN single point (3 atoms, 8×8×8 k-mesh): 5 s on 4 vCPUs (AMD EPYC).", "Together these used 40 vCPU-seconds."]}}